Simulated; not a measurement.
{"formula": "BiNbO4", "space_group": "Pnna", "property": "shifts of the vibrations at Γ with pressure", "method": {"name": "harmonic modes at Γ, from force constants by perturbation theory in r²SCAN, in cells with 2% less and more volume, with the shape and atoms relaxed", "program": "The DFT code, with our own scripts for the modes and their slopes", "known_error": "In our tests on 14 insulators without moments, half of 62 measured slopes, all under 10 cm⁻¹ per GPa, were met within 0.4, and nine in ten within 1.1."}, "notes": ["A Grüneisen parameter is −d ln ν/d ln V, and a slope is that times the frequency over the bulk modulus, both at zero pressure and 0 K.", "Under 50 cm⁻¹ neither a Grüneisen parameter nor a slope counts as a value, since a small error in the forces can change them much.", "In our tests, two codes' Grüneisen parameters differed by up to 0.15 for lines above 170 cm⁻¹, and mostly by up to 0.4 for those from 90 to 150, and none under 90 was compared. For a line near 90 cm⁻¹ that pressure softens fast, they were −5.9 and −4.4.", "Polar modes are taken at their transverse frequencies.", "The vibrations are calculated without spin–orbit coupling, which can shift them with such heavy atoms.", "The remaining notes are on the crystal's structure and ground state.", "With spin–orbit coupling a gap in r²SCAN is usually too narrow, so it needn't be nearer the real one than the gap without."], "caution": "Some of these results are doubtful; see the notes after them.", "structure": {"cell": {"a": 5.71, "b": 11.728, "c": 5.016}, "sites": [["Bi", "4c", 0.25, 0, 0.2183], ["Nb", "4d", 0.6511, 0.25, 0.25], ["O", "8e", 0.0826, 0.0985, 0.914], ["O", "8e", 0.1429, 0.6943, 0.0041]], "relaxed_in": "r²SCAN", "starting_structure": "a measured one from the Crystallography Open Database"}, "values": {"highest_mode_slope_cm-1_per_GPa": 3.2, "highest_mode_gruneisen_parameter": 0.33, "least_gruneisen_parameter_of_modes_from_50_cm-1": -3.4, "modes": [{"frequency_cm-1": 20, "symmetry": "B2u", "allowed_in": "infrared", "gruneisen_parameter": null, "slope_cm-1_per_GPa": null, "kinetic_energy_and_motion": "Bi 64%, O 34%"}, {"frequency_cm-1": 40, "symmetry": "B2g", "allowed_in": "Raman", "gruneisen_parameter": null, "slope_cm-1_per_GPa": null, "kinetic_energy_and_motion": "Bi 77%"}, {"frequency_cm-1": 63, "symmetry": "B3g", "allowed_in": "Raman", "gruneisen_parameter": 1.6, "slope_cm-1_per_GPa": 1.1, "kinetic_energy_and_motion": "Bi 99%"}, {"frequency_cm-1": 82, "symmetry": "Au", "allowed_in": "neither Raman nor infrared", "gruneisen_parameter": 0.8, "slope_cm-1_per_GPa": 0.8, "kinetic_energy_and_motion": "Bi 94%"}, {"frequency_cm-1": 85, "symmetry": "B3u", "allowed_in": "infrared", "gruneisen_parameter": -0.7, "slope_cm-1_per_GPa": -0.6, "kinetic_energy_and_motion": "Bi 46%, Nb 39%, O 16%"}, {"frequency_cm-1": 88, "symmetry": "Ag", "allowed_in": "Raman", "gruneisen_parameter": -0.3, "slope_cm-1_per_GPa": -0.3, "kinetic_energy_and_motion": "Nb 73%, O 27%"}, {"frequency_cm-1": 88, "symmetry": "B2g", "allowed_in": "Raman", "gruneisen_parameter": -0.5, "slope_cm-1_per_GPa": -0.5, "kinetic_energy_and_motion": "Bi 51%, Nb 28%, O 21%"}, {"frequency_cm-1": 97, "symmetry": "B1g", "allowed_in": "Raman", "gruneisen_parameter": -3.4, "slope_cm-1_per_GPa": -3.7, "kinetic_energy_and_motion": "O 99%"}, {"frequency_cm-1": 98, "symmetry": "B2u", "allowed_in": "infrared", "gruneisen_parameter": -1.7, "slope_cm-1_per_GPa": -1.9, "kinetic_energy_and_motion": "O 67%, Bi 33%"}, {"frequency_cm-1": 103, "symmetry": "B2u", "allowed_in": "infrared", "gruneisen_parameter": -0.1, "slope_cm-1_per_GPa": -0.1, "kinetic_energy_and_motion": "O 59%, Bi 28%"}, {"frequency_cm-1": 108, "symmetry": "B1g", "allowed_in": "Raman", "gruneisen_parameter": 1.3, "slope_cm-1_per_GPa": 1.6, "kinetic_energy_and_motion": "Bi 67%, Nb 22%"}, {"frequency_cm-1": 115, "symmetry": "B2g", "allowed_in": "Raman", "gruneisen_parameter": 0.5, "slope_cm-1_per_GPa": 0.6, "kinetic_energy_and_motion": "Bi 49%, Nb 39%"}, {"frequency_cm-1": 118, "symmetry": "B1u", "allowed_in": "infrared", "gruneisen_parameter": 1.4, "slope_cm-1_per_GPa": 1.9, "kinetic_energy_and_motion": "Nb 42%, Bi 34%, O 23%"}, {"frequency_cm-1": 127, "symmetry": "B3u", "allowed_in": "infrared", "gruneisen_parameter": 0.3, "slope_cm-1_per_GPa": 0.5, "kinetic_energy_and_motion": "O 63%, Bi 36%"}, {"frequency_cm-1": 140, "symmetry": "B3g", "allowed_in": "Raman", "gruneisen_parameter": -0.1, "slope_cm-1_per_GPa": -0.2, "kinetic_energy_and_motion": "Bi 97%"}, {"frequency_cm-1": 143, "symmetry": "Ag", "allowed_in": "Raman", "gruneisen_parameter": 0.9, "slope_cm-1_per_GPa": 1.4, "kinetic_energy_and_motion": "Bi 93%"}, {"frequency_cm-1": 149, "symmetry": "B2g", "allowed_in": "Raman", "gruneisen_parameter": -1.8, "slope_cm-1_per_GPa": -3.0, "kinetic_energy_and_motion": "O 73%, Nb 25%"}, {"frequency_cm-1": 157, "symmetry": "B3u", "allowed_in": "infrared", "gruneisen_parameter": 0.4, "slope_cm-1_per_GPa": 0.8, "kinetic_energy_and_motion": "Bi 55%, O 38%"}, {"frequency_cm-1": 166, "symmetry": "B1u", "allowed_in": "infrared", "gruneisen_parameter": -1.1, "slope_cm-1_per_GPa": -2.1, "kinetic_energy_and_motion": "O 75%, Nb 24%"}, {"frequency_cm-1": 169, "symmetry": "B1g", "allowed_in": "Raman", "gruneisen_parameter": 1.4, "slope_cm-1_per_GPa": 2.6, "kinetic_energy_and_motion": "Nb 46%, O 37%, Bi 17%"}, {"frequency_cm-1": 193, "symmetry": "Ag", "allowed_in": "Raman", "gruneisen_parameter": -0.21, "slope_cm-1_per_GPa": -0.5, "kinetic_energy_and_motion": "O 93%"}, {"frequency_cm-1": 198, "symmetry": "B2g", "allowed_in": "Raman", "gruneisen_parameter": -0.18, "slope_cm-1_per_GPa": -0.4, "kinetic_energy_and_motion": "O 77%, Nb 17%"}, {"frequency_cm-1": 200, "symmetry": "B2u", "allowed_in": "infrared", "gruneisen_parameter": 0.36, "slope_cm-1_per_GPa": 0.8, "kinetic_energy_and_motion": "O 79%, Nb 19%"}, {"frequency_cm-1": 220, "symmetry": "B3g", "allowed_in": "Raman", "gruneisen_parameter": -0.48, "slope_cm-1_per_GPa": -1.2, "kinetic_energy_and_motion": "O 80%, Nb 20%"}, {"frequency_cm-1": 225, "symmetry": "B1u", "allowed_in": "infrared", "gruneisen_parameter": 0.0, "slope_cm-1_per_GPa": 0.0, "kinetic_energy_and_motion": "Nb 69%, O 30%"}, {"frequency_cm-1": 236, "symmetry": "B3g", "allowed_in": "Raman", "gruneisen_parameter": 0.63, "slope_cm-1_per_GPa": 1.7, "kinetic_energy_and_motion": "O 84%"}, {"frequency_cm-1": 237, "symmetry": "Au", "allowed_in": "neither Raman nor infrared", "gruneisen_parameter": 0.16, "slope_cm-1_per_GPa": 0.4, "kinetic_energy_and_motion": "O 52%, Nb 47%"}, {"frequency_cm-1": 241, "symmetry": "B1g", "allowed_in": "Raman", "gruneisen_parameter": 0.55, "slope_cm-1_per_GPa": 1.5, "kinetic_energy_and_motion": "O 51%, Nb 37%"}, {"frequency_cm-1": 258, "symmetry": "B2g", "allowed_in": "Raman", "gruneisen_parameter": 0.09, "slope_cm-1_per_GPa": 0.3, "kinetic_energy_and_motion": "Nb 66%, O 21%"}, {"frequency_cm-1": 264, "symmetry": "B2u", "allowed_in": "infrared", "gruneisen_parameter": 0.77, "slope_cm-1_per_GPa": 2.3, "kinetic_energy_and_motion": "Nb 51%, O 48%"}, {"frequency_cm-1": 269, "symmetry": "B3u", "allowed_in": "infrared", "gruneisen_parameter": -1.57, "slope_cm-1_per_GPa": -4.8, "kinetic_energy_and_motion": "O 84%, Nb 15%"}, {"frequency_cm-1": 272, "symmetry": "Ag", "allowed_in": "Raman", "gruneisen_parameter": -1.46, "slope_cm-1_per_GPa": -4.5, "kinetic_energy_and_motion": "O 81%, Nb 19%"}, {"frequency_cm-1": 276, "symmetry": "B1g", "allowed_in": "Raman", "gruneisen_parameter": 0.67, "slope_cm-1_per_GPa": 2.1, "kinetic_energy_and_motion": "O 57%, Nb 41%"}, {"frequency_cm-1": 285, "symmetry": "B1u", "allowed_in": "infrared", "gruneisen_parameter": 0.66, "slope_cm-1_per_GPa": 2.1, "kinetic_energy_and_motion": "O 80%, Nb 17%"}, {"frequency_cm-1": 298, "symmetry": "Au", "allowed_in": "neither Raman nor infrared", "gruneisen_parameter": 0.29, "slope_cm-1_per_GPa": 1.0, "kinetic_energy_and_motion": "O 96%"}, {"frequency_cm-1": 298, "symmetry": "B2u", "allowed_in": "infrared", "gruneisen_parameter": 1.18, "slope_cm-1_per_GPa": 4.0, "kinetic_energy_and_motion": "Nb 46%, O 45%"}, {"frequency_cm-1": 321, "symmetry": "Au", "allowed_in": "neither Raman nor infrared", "gruneisen_parameter": 1.13, "slope_cm-1_per_GPa": 4.1, "kinetic_energy_and_motion": "O 66%, Nb 34%"}, {"frequency_cm-1": 322, "symmetry": "B3u", "allowed_in": "infrared", "gruneisen_parameter": 0.61, "slope_cm-1_per_GPa": 2.2, "kinetic_energy_and_motion": "O 91%"}, {"frequency_cm-1": 328, "symmetry": "B3g", "allowed_in": "Raman", "gruneisen_parameter": 1.42, "slope_cm-1_per_GPa": 5.2, "kinetic_energy_and_motion": "Nb 55%, O 45%; stretches Nb–O"}, {"frequency_cm-1": 341, "symmetry": "B2u", "allowed_in": "infrared", "gruneisen_parameter": 0.41, "slope_cm-1_per_GPa": 1.6, "kinetic_energy_and_motion": "O 73%, Nb 23%"}, {"frequency_cm-1": 348, "symmetry": "B1u", "allowed_in": "infrared", "gruneisen_parameter": 0.13, "slope_cm-1_per_GPa": 0.5, "kinetic_energy_and_motion": "O 87%"}, {"frequency_cm-1": 350, "symmetry": "B2g", "allowed_in": "Raman", "gruneisen_parameter": 0.92, "slope_cm-1_per_GPa": 3.6, "kinetic_energy_and_motion": "O 92%"}, {"frequency_cm-1": 367, "symmetry": "Ag", "allowed_in": "Raman", "gruneisen_parameter": 0.92, "slope_cm-1_per_GPa": 3.8, "kinetic_energy_and_motion": "O 99%"}, {"frequency_cm-1": 378, "symmetry": "B3g", "allowed_in": "Raman", "gruneisen_parameter": 0.05, "slope_cm-1_per_GPa": 0.2, "kinetic_energy_and_motion": "O 100%"}, {"frequency_cm-1": 381, "symmetry": "Au", "allowed_in": "neither Raman nor infrared", "gruneisen_parameter": 0.1, "slope_cm-1_per_GPa": 0.4, "kinetic_energy_and_motion": "O 99%"}, {"frequency_cm-1": 386, "symmetry": "B3u", "allowed_in": "infrared", "gruneisen_parameter": 0.82, "slope_cm-1_per_GPa": 3.6, "kinetic_energy_and_motion": "O 99%"}, {"frequency_cm-1": 387, "symmetry": "B1g", "allowed_in": "Raman", "gruneisen_parameter": 0.72, "slope_cm-1_per_GPa": 3.2, "kinetic_energy_and_motion": "O 79%, Nb 20%"}, {"frequency_cm-1": 419, "symmetry": "B2g", "allowed_in": "Raman", "gruneisen_parameter": 0.8, "slope_cm-1_per_GPa": 3.8, "kinetic_energy_and_motion": "O 99%"}, {"frequency_cm-1": 420, "symmetry": "B3g", "allowed_in": "Raman", "gruneisen_parameter": 0.85, "slope_cm-1_per_GPa": 4.0, "kinetic_energy_and_motion": "O 98%"}, {"frequency_cm-1": 426, "symmetry": "Ag", "allowed_in": "Raman", "gruneisen_parameter": 0.01, "slope_cm-1_per_GPa": 0.1, "kinetic_energy_and_motion": "O 97%"}, {"frequency_cm-1": 431, "symmetry": "B1g", "allowed_in": "Raman", "gruneisen_parameter": 0.13, "slope_cm-1_per_GPa": 0.7, "kinetic_energy_and_motion": "O 95%"}, {"frequency_cm-1": 442, "symmetry": "B1u", "allowed_in": "infrared", "gruneisen_parameter": 0.7, "slope_cm-1_per_GPa": 3.5, "kinetic_energy_and_motion": "O 95%; stretches Nb–O"}, {"frequency_cm-1": 500, "symmetry": "B2u", "allowed_in": "infrared", "gruneisen_parameter": 1.1, "slope_cm-1_per_GPa": 6.2, "kinetic_energy_and_motion": "O 97%; stretches Nb–O"}, {"frequency_cm-1": 509, "symmetry": "B1u", "allowed_in": "infrared", "gruneisen_parameter": 0.8, "slope_cm-1_per_GPa": 4.6, "kinetic_energy_and_motion": "O 95%; stretches Nb–O"}, {"frequency_cm-1": 518, "symmetry": "Au", "allowed_in": "neither Raman nor infrared", "gruneisen_parameter": 0.41, "slope_cm-1_per_GPa": 2.4, "kinetic_energy_and_motion": "O 92%"}, {"frequency_cm-1": 537, "symmetry": "B2g", "allowed_in": "Raman", "gruneisen_parameter": 0.69, "slope_cm-1_per_GPa": 4.2, "kinetic_energy_and_motion": "O 94%; stretches Nb–O"}, {"frequency_cm-1": 565, "symmetry": "Au", "allowed_in": "neither Raman nor infrared", "gruneisen_parameter": 0.86, "slope_cm-1_per_GPa": 5.5, "kinetic_energy_and_motion": "O 92%; stretches Nb–O"}, {"frequency_cm-1": 602, "symmetry": "B2g", "allowed_in": "Raman", "gruneisen_parameter": 1.17, "slope_cm-1_per_GPa": 8.0, "kinetic_energy_and_motion": "O 97%; stretches Nb–O"}, {"frequency_cm-1": 610, "symmetry": "B3g", "allowed_in": "Raman", "gruneisen_parameter": 0.86, "slope_cm-1_per_GPa": 5.9, "kinetic_energy_and_motion": "O 92%; stretches Nb–O"}, {"frequency_cm-1": 617, "symmetry": "B3u", "allowed_in": "infrared", "gruneisen_parameter": 0.22, "slope_cm-1_per_GPa": 1.6, "kinetic_energy_and_motion": "O 94%; stretches Nb–O"}, {"frequency_cm-1": 620, "symmetry": "Ag", "allowed_in": "Raman", "gruneisen_parameter": 0.22, "slope_cm-1_per_GPa": 1.6, "kinetic_energy_and_motion": "O 95%; stretches Nb–O"}, {"frequency_cm-1": 620, "symmetry": "B1u", "allowed_in": "infrared", "gruneisen_parameter": 0.81, "slope_cm-1_per_GPa": 5.7, "kinetic_energy_and_motion": "O 96%; stretches Nb–O"}, {"frequency_cm-1": 680, "symmetry": "B1g", "allowed_in": "Raman", "gruneisen_parameter": 0.6, "slope_cm-1_per_GPa": 4.6, "kinetic_energy_and_motion": "O 89%; stretches Nb–O"}, {"frequency_cm-1": 699, "symmetry": "B2u", "allowed_in": "infrared", "gruneisen_parameter": 0.18, "slope_cm-1_per_GPa": 1.4, "kinetic_energy_and_motion": "O 81%, Nb 18%; stretches Nb–O"}, {"frequency_cm-1": 710, "symmetry": "B3u", "allowed_in": "infrared", "gruneisen_parameter": 0.53, "slope_cm-1_per_GPa": 4.2, "kinetic_energy_and_motion": "O 98%; stretches Nb–O"}, {"frequency_cm-1": 731, "symmetry": "Ag", "allowed_in": "Raman", "gruneisen_parameter": 0.64, "slope_cm-1_per_GPa": 5.3, "kinetic_energy_and_motion": "O 100%; stretches Nb–O"}, {"frequency_cm-1": 773, "symmetry": "B1g", "allowed_in": "Raman", "gruneisen_parameter": 0.52, "slope_cm-1_per_GPa": 4.5, "kinetic_energy_and_motion": "O 82%, Nb 18%; stretches Nb–O"}, {"frequency_cm-1": 881, "symmetry": "B3g", "allowed_in": "Raman", "gruneisen_parameter": 0.33, "slope_cm-1_per_GPa": 3.3, "kinetic_energy_and_motion": "O 97%; stretches Nb–O"}, {"frequency_cm-1": 882, "symmetry": "Au", "allowed_in": "neither Raman nor infrared", "gruneisen_parameter": 0.33, "slope_cm-1_per_GPa": 3.2, "kinetic_energy_and_motion": "O 97%; stretches Nb–O"}], "bulk_modulus_GPa": 89, "percent_change_of_axes_for_1_percent_of_volume": {"a": 0.33, "b": 0.34, "c": 0.33}}, "ground_state": {"method": "r²SCAN", "program": "dft", "energy_above_hull_meV_per_atom": 0, "magnetic_order": "none"}, "notes_on_the_results": {"notes": ["The line at 20 cm⁻¹ would turn imaginary within the range of volume, so its slope holds only close to the relaxed crystal.", "A separate calculation of its harmonic spectrum, by frozen waves, found no imaginary mode at its own wavevectors.", "The remaining notes are on the crystal's structure and ground state.", "Without spin–orbit coupling, a wide gap in r²SCAN of an oxide of Bi is typically within about 10% of the measured edge of absorption."]}, "run_times": {"this_property": ["r²SCAN relaxation in a fixed cell, 8 runs (24 atoms, 120 k-points): from 16 s (2 steps) to 46 s (6 steps) on 16 vCPUs (AMD EPYC), summing to 3.7 min.", "r²SCAN DFPT Γ-point phonons with their ground state, 3 runs (24 atoms, 24 k-points): 43 to 54 s each on 16 vCPUs (AMD EPYC), summing to 2.4 min.", "Together these used 98 vCPU-minutes."]}}